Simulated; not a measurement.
{"formula": "BeZnGe2As4", "space_group": "I-4", "property": "Seebeck coefficient against doping and temperature", "of": {"carriers": "electrons"}, "method": {"name": "Boltzmann equation at a constant relaxation time, on r²SCAN's bands with spin–orbit coupling", "program": "The DFT code and BoltzTraP2 26.3.1", "known_error": "In our tests on 18 doped crystals with gaps under 1 eV in r²SCAN, it missed 76 measured coefficients by 24 μV/K in the median, and nine in ten by under 100."}, "notes": ["BoltzTraP2 interpolated the bands from 454 k-points that symmetry leaves distinct, and misses further points near the edges by about 1 meV.", "Each mass is that of one parabolic band with as many electrons and the same conductivity or Seebeck coefficient. Those are of the electrons alone, and count the undoped crystal's own among them.", "The values without an axis are for grains of all orientations side by side.", "While one sign of carrier conducts, the coefficient depends on how the relaxation time changes with energy, and not on its length. The second set of values has scattering in proportion to the density of states, which in doped crystals missed measurements by more, nearly always falling short, and sometimes had the wrong sign.", "Doping only moves the Fermi level in the static crystal's bands, which is crude at 10²¹ per cm³. Phonon drag and polarons are left out, and whether the crystal can be so doped or so heated isn't calculated."], "caution": "Some of these results are doubtful; see the notes after them.", "structure": {"cell": {"a": 5.53, "c": 11.049}, "sites": [["Be", "2a", 0, 0, 0], ["Zn", "2c", 0, 0.5, 0.25], ["Ge", "2b", 0, 0, 0.5], ["Ge", "2d", 0, 0.5, 0.75], ["As", "8g", 0.2363, 0.2369, 0.12]], "relaxed_in": "r²SCAN", "starting_structure": "a calculated one from the Open Quantum Materials Database"}, "values": {"net_doping_per_cm3": [1e+18, 1e+19, 1e+20, 1e+21], "seebeck_coefficient_microvolt_per_K": {"300 K": [-369, -186, -82, -50], "600 K": [-502, -312, -169, -95], "900 K": [-501, -414, -246, -130]}, "seebeck_coefficient_with_scattering_by_density_of_states_microvolt_per_K": {"300 K": [-306, -127, -3, -6], "600 K": [-401, -209, -50, -13], "900 K": [-410, -277, -104, -25]}, "seebeck_coefficient_by_axis_microvolt_per_K": {"a": {"300 K": [-371, -188, -82, -51], "600 K": [-503, -312, -169, -97], "900 K": [-510, -416, -247, -133]}, "c": {"300 K": [-365, -182, -82, -48], "600 K": [-499, -309, -170, -88], "900 K": [-473, -411, -244, -121]}}, "conductivity_over_relaxation_time_1e18_per_ohm_m_s": {"300 K": [0.11, 1.1, 8.8, 62], "600 K": [0.096, 0.94, 8.1, 60], "900 K": [0.094, 0.78, 7.2, 56]}, "conductivity_over_relaxation_time_by_axis_1e18_per_ohm_m_s": {"a": {"300 K": [0.13, 1.2, 9.9, 69], "600 K": [0.11, 1.0, 9.0, 67], "900 K": [0.1, 0.87, 8.0, 63]}, "c": {"300 K": [0.091, 0.87, 6.6, 50], "600 K": [0.074, 0.72, 6.2, 46], "900 K": [0.073, 0.6, 5.5, 42]}}, "undoped_seebeck_coefficient_microvolt_per_K": {"600 K": -128, "900 K": -62}, "undoped_seebeck_coefficient_with_scattering_by_density_of_states_microvolt_per_K": {"600 K": -317, "900 K": -163}, "undoped_seebeck_coefficient_by_axis_microvolt_per_K": {"a": {"600 K": -169, "900 K": -97}, "c": {"600 K": -28, "900 K": 24}}, "undoped_conductivity_over_relaxation_time_1e18_per_ohm_m_s": {"600 K": 0.0016, "900 K": 0.048}, "undoped_conductivity_over_relaxation_time_by_axis_1e18_per_ohm_m_s": {"a": {"600 K": 0.0017, "900 K": 0.052}, "c": {"600 K": 0.0014, "900 K": 0.042}}, "undoped_carriers_of_each_sign_per_cm3": {"600 K": 9900000000000000.0, "900 K": 3.4e+17}, "fermi_level_above_the_conduction_band_bottom_eV": {"300 K": [-0.04, 0.03, 0.16, 0.38], "600 K": [-0.16, -0.03, 0.12, 0.36], "900 K": [-0.3, -0.13, 0.07, 0.33]}, "conductivity_mass_in_electron_masses": {"300 K": [0.25, 0.26, 0.32, 0.45], "600 K": [0.29, 0.3, 0.35, 0.47], "900 K": [0.36, 0.36, 0.39, 0.5]}, "seebeck_mass_in_electron_masses": {"300 K": [0.38, 0.39, 0.61, 1.7], "600 K": [0.54, 0.56, 0.79, 1.7], "900 K": [0.83, 0.85, 1.0, 1.7]}, "highest_power_factor_over_relaxation_time_1e10_W_per_m_K2_s": {"300 K": 16, "600 K": 53, "900 K": 96}, "doping_at_that_power_factor_per_cm3": {"300 K": 1e+21, "600 K": 1e+21, "900 K": 1e+21}, "seebeck_coefficient_at_that_power_factor_microvolt_per_K": {"300 K": -50, "600 K": -95, "900 K": -130}, "with_a_coefficient_of_at_least_100_microvolt_per_K": {"highest_power_factor_over_relaxation_time_1e10_W_per_m_K2_s": {"300 K": 4.6, "600 K": 51}, "doping_at_that_power_factor_per_cm3": {"300 K": 5e+19, "600 K": 8e+20}, "seebeck_coefficient_at_that_power_factor_microvolt_per_K": {"300 K": -100, "600 K": -101}}, "gap_of_these_bands_eV": 0.81}, "ground_state": {"method": "r²SCAN", "program": "dft", "energy_above_hull_meV_per_atom": 9, "magnetic_order": "none"}, "notes_on_the_results": {"notes": ["The undoped crystal's own electrons and holes change the coefficient by 10 μV/K or more up to 10¹⁸ per cm³ at 900 K, and the second set's often at heavier doping and lower temperature too. Those values hang on the gap, and on giving electrons and holes the same relaxation time. r²SCAN usually makes a gap too narrow. HSE06 gives these bands a gap of 1.20 eV.", "The bands have a gap of 0.81 eV, against a gap of 0.91 eV without spin–orbit coupling.", "Within 0.3 eV of their bottom, the conduction bands have minima at the zone-boundary point k = (0.5, 0.5, 0) (2 valleys), at the zone-boundary point k = (0, 0, 1) (one valley, 0.16 eV higher), at the zone-boundary point k = (0, 0, 1) (one valley, 0.20 eV higher), at Γ (one valley, 0.27 eV higher) and further off at other points. Here k is in the reciprocal axes of the conventional cell. Valleys with a barrier of under 15 meV between them count as one.", "The undoped values hang on the gap, and the coefficient above all on the assumption that electrons and holes have the same relaxation time. At 600 K they hold only for a perfect crystal, since a real one's defects can outnumber so few carriers. At 300 K the gap is too wide for the sums to give them.", "The highest power factor is sought among the dopings of 10¹⁷ to 10²¹ per cm³ that give the coefficient the carriers' own sign, and leave the Fermi level within 0.5 eV of the gap. At 300, 600 and 900 K it is still rising at one of those limits. At 300 and 600 K its coefficient is under 100 μV/K in size, so the carriers' own conduction of heat would leave a poor thermoelectric.", "The remaining notes are on the crystal's structure and ground state.", "At its size, the gap in r²SCAN is typically 20 to 40% too narrow, by our tests, and can be under half the real one."]}, "run_times": {"this_property": ["r²SCAN+SOC single point with band energies, 4 runs (8 atoms, 4×4×4 k-mesh): from 11 s (bands at 24 k-points) to 1.8 min (bands at 240 k-points) on 16 vCPUs (AMD EPYC), summing to 2.9 min.", "BoltzTraP2, band interpolation and Boltzmann transport (8 atoms, 14 bands, 454 irreducible k-points): 27 s on 4 vCPUs (AMD EPYC).", "BoltzTraP2, band interpolation and search for valleys (8 atoms, 14 bands, 454 irreducible k-points): 28 s on 4 vCPUs (AMD EPYC).", "Together these used 51 vCPU-minutes."]}}